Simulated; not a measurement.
{"formula": "KNaPb2Cl6", "space_group": "R3", "property": "band gap", "method": {"name": "HSE06, without phonons or spin–orbit coupling, but for the values that name the coupling", "program": "dft", "known_error": "In our tests on 56 compounds of Tl, Pb or Bi, HSE06 without spin–orbit coupling missed the measured gap by 0.5 eV on average, and was usually too wide."}, "notes": ["HSE06's band edges were sought on its k-mesh, at points where the ground state's bands lie at or near their edges, and where its own levels pointed to a narrower gap. So a place that symmetry doesn't fix is usually taken from those bands, and is only rough.", "The change that spin–orbit coupling makes to the gap is from HSE06 made self-consistent with it.", "If this is a halide perovskite, its gap with the coupling is far too narrow: in our tests by 0.5 eV with germanium, and in static cubic cells by 1.1 to 2.1 with tin and 1.5 with lead.", "Coordinates of k are in the reciprocal axes of the conventional cell."], "structure": {"cell": {"a": 7.417, "c": 19.054}, "sites": [["K", "3a", 0, 0, 0], ["Na", "3a", 0, 0, 0.4883], ["Pb", "3a", 0, 0, 0.2836], ["Pb", "3a", 0, 0, 0.7908], ["Cl", "9b", -0.011, 0.3007, 0.8849], ["Cl", "9b", 0.037, 0.6374, 0.0529]], "relaxed_in": "r²SCAN+rVV10", "starting_structure": "a calculated one from the Alexandria database"}, "values": {"band_gap_eV": 4.26, "gap_type": "indirect", "valence_top_at": "Γ", "conduction_bottom_at": "near k = (0.29, −0.19, 0.39)", "least_direct_gap_eV": 4.35, "least_direct_gap_at": "near k = (0.07, −0.03, 0.11)", "band_gap_with_spin_orbit_eV": 3.18, "least_direct_gap_with_spin_orbit_eV": 3.21}, "ground_state": {"method": "r²SCAN+rVV10", "program": "dft", "energy_above_hull_meV_per_atom": 61, "band_gap_eV": 3.78, "band_gap_with_spin_orbit_eV": 2.72, "magnetic_order": "none"}, "notes_on_the_results": {"notes": ["At their nearest, the two edges' k-points lie 0.28 Å⁻¹ apart."]}, "run_times": {"this_property": ["HSE06 single point with band energies, 2 runs (10 atoms, 16 k-points): 28 s (bands at 2 k-points) and 40 s (bands at 4 k-points) on 16 vCPUs (Intel Xeon).", "HSE06+SOC single point with band energies (10 atoms, 16 k-points, bands at 4 k-points): 5.5 min on 16 vCPUs (Intel Xeon).", "Together these used 1.8 vCPU-hours."]}}